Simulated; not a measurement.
{"formula": "Na3ScSb2Se6", "space_group": "C2/m", "property": "refractive index and optical absorption", "method": {"name": "r²SCAN+rVV10 by independent particles, moved to HSE06's gap, without excitons, local fields, phonons or spin–orbit coupling", "program": "dft", "known_error": "In our tests on 54 crystals with direct gaps over 1.2 eV, it missed the refractive index measured below the gap by 3% on average, while Abbe numbers were about a quarter too high, and absorption near the edge was often only half the measured."}, "notes": ["If p, d or f levels of Sb form a band edge, spin–orbit coupling mixes them, which can brighten a weak or forbidden transition, though not one that parity forbids, and can shrink the spread between polarisations.", "The onsets share the error of HSE06's gap. In our tests on 150 semiconductors to which it gave 1 to 4 eV, HSE06 missed the measured gap by 0.3 eV on average, and was up to about 1 eV too narrow in ionic ones.", "Coordinates of k are in the reciprocal axes of the conventional cell.", "The remaining notes are on the crystal's structure and ground state.", "The gap in r²SCAN+rVV10 is typically 20 to 30% too narrow, by our tests."], "caution": "Some of these results are doubtful; see the notes after them.", "structure": {"cell": {"a": 7.031, "b": 12.184, "c": 7.247, "beta": 108.91}, "sites": [["Na", "2a", 0, 0, 0], ["Na", "4g", 0, 0.3262, 0], ["Sc", "2d", 0, 0.5, 0.5], ["Sb", "4h", 0, 0.1655, 0.5], ["Se", "4i", 0.2571, 0, 0.7303], ["Se", "8j", 0.2361, 0.3402, 0.7286]], "relaxed_in": "r²SCAN+rVV10", "starting_structure": "a calculated one from the Alexandria database"}, "values": {"refractive_index_at_long_wavelengths": 3.14, "electronic_permittivity": 9.89, "refractive_index_at_589_nm": 4.31, "refractive_index_at_589_nm_by_polarisation": {"perpendicular to the ab plane": 3.21, "along a": 4.75, "along b": 4.77}, "birefringence_at_long_wavelengths": 0.499, "birefringence_at_589_nm": 1.555, "abbe_number": null, "onset_of_direct_absorption_at_1_per_μm_eV": 2.15, "onset_above_band_gap_eV": 0.44, "onset_of_direct_absorption_at_10_per_μm_eV": 2.21, "direct_absorption_at_589_nm_per_μm": 0.097, "efficiency_of_an_ideal_solar_cell_0.5_μm_thick_by_direct_absorption_percent": 15.2}, "ground_state": {"method": "r²SCAN+rVV10", "program": "dft", "energy_above_hull_meV_per_atom": 16, "magnetic_order": "none"}, "notes_on_the_results": {"notes": ["Every transition is moved up by 0.28 eV, which makes the least direct gap 2.01 eV, as in HSE06. The band gap in HSE06 is 1.71 eV, and without phonons nothing is absorbed between the two.", "The transition across r²SCAN+rVV10's least direct gap, at a point near k = (0.06, 0, 0.24), is weak: its Kane energy 2|p|²/m is 0.05 eV, as a mean over polarisations. The first transition at that point whose mean Kane energy is 1 eV or more lies 0.71 eV higher.", "Some polarisation reaches 1 per μm at 2.14 eV, and at 2.28 eV all of them do, a spread of 0.14 eV. The first polarisation lies at 4° from a and the last perpendicular to the ab plane, 84° apart.", "Up to 9 eV, the mean ε₂, smoothed by 0.1 eV, has peaks of 15 at 2.4 eV and 18 at 4.1 eV.", "Light of 589 nm lies above the direct gap, so the index there is the real part of a complex one, which we haven't tested and which can change fast with the wavelength. The mean index doesn't rise from 656 nm to 486, where it is 3.81 and 3.52, so it has no Abbe number.", "Sunlight (AM1.5G) offers 22.1 mA/cm² above the band gap of 1.71 eV, of which a film 500 nm thick on a mirror, with no reflection at its front, absorbs 11.8 by direct transitions. With only the radiative loss of a perfect absorber with that gap, a film's efficiency would be 15.2%.", "Spin–orbit coupling, which is left out, narrows the least direct gap by 0.07 eV, and may move the onsets by as much."]}, "run_times": {"this_property": ["HSE06 single point with band energies (12 atoms, 4×4×4 k-mesh, bands at 2 k-points): 21 s on 16 vCPUs (AMD EPYC).", "r²SCAN+rVV10 single point with independent-particle optics (12 atoms, 4×4×4 k-mesh, 142 bands, k·p interpolation between the k-points): 2.0 min on 4 vCPUs (Intel Xeon).", "r²SCAN+rVV10 single point with independent-particle optics (12 atoms, 4×4×4 k-mesh, 1 k-point for the optics, 27 empty bands): 53 s on 4 vCPUs (Intel Xeon).", "Together these used 17 vCPU-minutes."]}}